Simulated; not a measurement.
{"formula": "Cm5Ru2O12", "space_group": "C2/m", "property": "band gap", "method": {"name": "HSE06, without phonons or spin–orbit coupling", "program": "dft", "known_error": "We have no test on such magnets, and in our tests on four magnetic dioxides of actinides HSE06 missed the measured gap by 0.3 eV on average."}, "notes": ["Whether the gap is direct is judged in the zone of the magnetic cell, which is twice as large as the crystal's primitive cell and folds its bands.", "HSE06 with spin–orbit coupling isn't set up here for magnets.", "The remaining notes are on the crystal's structure and ground state.", "Nearly all the compounds of Cm from which the hull is built are copies of like elements' compounds, so a missing competing phase is likelier than usual.", "The ground state's band edges weren't searched for again with spin–orbit coupling, so its gap with that may be too wide. The ground state's two gaps alone don't show whether spin–orbit coupling has inverted the bands.", "The magnetic orders were compared without spin–orbit coupling, which is strong on Ru, and can change which is lowest.", "r²SCAN can choose the wrong magnetic order, or give one to a crystal that really has none."], "values": {"band_gap_eV": 1.71, "gap_type": "direct", "least_direct_gap_eV": 1.71, "band_gap_with_spin_orbit_eV": null}, "structure": {"cell": {"a": 12.641, "b": 5.897, "c": 7.537, "beta": 107.41}, "sites": [["Cm", "2a", 0, 0, 0], ["Cm", "4i", 0.3061, 0, 0.1429], ["Cm", "4i", 0.3091, 0, 0.6671], ["Ru", "4h", 0, 0.2357, 0.5], ["O", "4i", 0.0005, 0, 0.6877], ["O", "4i", 0.5, 0, 0.3246], ["O", "8j", 0.1547, 0.2513, 0.0769], ["O", "8j", 0.1606, 0.2546, 0.58]], "relaxed_in": "r²SCAN", "starting_structure": "a guess, made by putting other elements into another crystal's structure, with its cell estimated from like compounds, by learned potentials and a fit to DFT's volumes"}, "ground_state": {"method": "r²SCAN", "program": "dft", "energy_above_hull_meV_per_atom": 0, "band_gap_eV": 0.78, "band_gap_with_spin_orbit_eV": 0.47, "magnetic_order": "antiferromagnetic"}, "run_times": {"this_property": ["HSE06 single point with band energies (38 atoms, 15 k-points, bands at 10 k-points, spin-polarised): 22 min on 32 vCPUs (Intel Xeon)."]}}